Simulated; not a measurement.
{"fragment": "CO", "formula": "CO", "covered_by": "O*, 21 in the cell, or 18.9 a nm²", "face": "Mo(321)", "about": "Part of a network of reactions for the thermal atomic layer deposition of Mo on itself. The slab was cut from the crystal at rev-vdW-DF2's lattice (a = 3.149 Å), and is 8.2 Å thick, with its lowest 45% of atoms held. It has narrow (110) terraces, between close-packed steps. In rev-vdW-DF2's tests of this slab with Cl, CO and an adatom, a finer k-mesh than the energies' moved an energy of adsorption by up to 0.02 eV (0.9%), a wider cell (where the site was the same) by 0.010 eV (0.5%), and more held layers by 0.007 eV (0.4%), where the percentages are of those energies' mean size.", "method": "Plane-wave PAW DFT in our DFT code. rev-vdW-DF2 made the structures and vibrations, from starts that learned potentials proposed, and r²SCAN+rVV10, optB88-vdW and RPBE are single points on those structures. optB88-vdW is close kin to rev-vdW-DF2, so their agreement shows little. RPBE has no dispersion, so it binds large fragments too weakly, to the slab and to each other. A star marks what is adsorbed. Energies are electronic, with no zero-point energy unless they say so. PET-MAD ran with D3 dispersion. The slab is Mo66, with its lowest 30 atoms held, in a cell of 1.11 nm² by 25 Å, with a dipole correction. Its k-mesh is 2×2 shifted for structures and 3×3 for energies, which are extrapolated from a Gaussian smearing of 0.2 eV. Each energy had a search for lower electronic states. rev-vdW-DF2's also tested for a magnet, and the other methods have spin only where it found one. In a bond or a structure the slab's atoms are marked (s) and the layer's (l), and z is from the slab's highest atom under the layer alone. Atoms count as bonded within 1.22 times the sum of their covalent radii plus 0.1 Å, and hollows of different stacking aren't told apart. Wavenumbers are with the slab held still, so by the reduced mass the stretch of a bond to one of its atoms is too low, by up to about half where that atom is much the lighter. The layer is held still too, so the stretch of a heavy atom's bond to one of its light atoms can be several times too low. The layer's copies are spectators, and whatever the equation names is added to them. Every structure has that same count, which stay whole on the slab but are arranged anew, and its energy is taken against the layer alone, as its own search arranged it, which needn't be the lowest way. What is added can squeeze the spectators into the rest of a small cell, which can cost more than on a wide face at this coverage. Only a metal atom that is added, bare or in a complex, may bond to spectators, and not if one of its ligands is their like. Any other bond to one counts as another species, and so as another step. Whether such a layer would form, or last at a process's temperature, isn't tested here.", "the_layer_alone_in_rev-vdW-DF2": {"copies_by_their_bonds": {"O to 3 Mo": 8, "O to 2 Mo": 6, "O to 4 Mo": 4, "O to 6 Mo": 2, "O to 5 Mo": 1}, "copies_under_a_slab_atom": 5, "it_rebuilds_the_face": "It moves atoms of the slab by up to about 1.4 Å."}, "known_errors": ["Against 9 binding energies of H, O and small molecules on Ru, Rh and Ir, derived from measurements, the mean absolute error was 0.33 eV (29% of the mean size) in rev-vdW-DF2, 0.49 (43%) in r²SCAN+rVV10, 0.33 (29%) in optB88-vdW and 0.29 (25%) in RPBE. In rev-vdW-DF2, all of them were too strong. RPBE's error is mostly that of NH₃ and two alkanes, which it binds too weakly or not at all. In rev-vdW-DF2, 7 differences between them of over 0.2 eV (0.61 on average) were 25% off, and 100% had the right sign. So rev-vdW-DF2 missed our pass mark (0.2 eV and 25%, with differences under 50% off and 85% right in sign). Trends between faces are barely tested. No measured case had a halogen, a precursor or a large ligand, or was on Mo or a compound.", "That check is of clean faces. Among spectators only two values were checked, water's binding among O on Ru and CO's barrier to burning among O on Rh (with 0.44 of a layer, against the measured 0.5), and the mean absolute error was 0.18 eV (20% of the mean size) in rev-vdW-DF2, 0.33 (37%) in r²SCAN+rVV10, 0.18 (21%) in optB88-vdW and 0.27 (30%) in RPBE. These are too few for a pass.", "A lower arrangement may exist. A fragment that is no step's reactant has seldom had such a start.", "Of 161 random states and tops on covered faces, a search twice as long from another seed found one lower by over 0.1 eV for 29 (18%), by 1.12 eV at most, and only a higher one for 25. It found one for 1 of the 2 that had none.", "In 14 random cases with no spin in the narrower cells, VASP's r²SCAN+rVV10 gave the saddles' heights over their two ends within 0.008 eV of this program's on average (1.0% of their mean size), and 0.04 eV at worst."], "search": "The learned potential PET-MAD relaxed 124 starts, and then 96 changes to the lowest. Some were set aside, as two spectators came within bonding distance (33 starts); one of the slab's atoms left its site (12 starts); it bonded to a spectator (8 starts); a spectator rose out of contact with the slab (2 starts). Another learned potential relaxed the lowest again. DFT relaxed 3 of the proposed structures.", "reaction": "CO(g) → CO*", "its_energy_eV": {"covered": {"rev-vdW-DF2": -0.9, "r²SCAN+rVV10": -0.99, "optB88-vdW": -1.09, "RPBE": -0.86, "range": "0.23 eV, 24% of their mean size (0.19 eV without RPBE)", "signs": "agree"}, "clean": {"rev-vdW-DF2": -2.23, "r²SCAN+rVV10": -2.42, "optB88-vdW": -2.12, "RPBE": -1.59}}, "rise_from_the_clean_face_eV": {"rev-vdW-DF2": 1.32, "r²SCAN+rVV10": 1.43, "optB88-vdW": 1.03, "RPBE": 0.73, "range": "0.70 eV, 62% of their mean size (0.40 eV without RPBE)", "signs": "agree"}, "in_rev-vdW-DF2": {"bonded": "C to 1 Mo", "bonded_on_the_clean_face": "C to 4 Mo; O to 1 Mo", "bonds_to_the_slab_Å": {"C1–Mo(s)": [2.1]}, "own_bonds_Å": {"C1–O2": 1.14}, "bader_charge_e": -0.07, "bader_charges_e": {"C1": 0.98, "O2": -1.05}, "work_function_eV": {"the_layer_alone": 6.28, "with_it": 5.69}, "wavenumbers_cm-1": "55 60 307 389 423 2063", "to_the_nearest_spectators_Å": ["C1–O(l) 2.62", "C1–O(l) 2.89", "C1–O(l) 3.04"], "structure_Å": "C1 0.00 0.00 2.46; O2 0.12 -0.50 3.48; Mo(s) -0.24 0.91 0.59; O(l) -0.93 2.33 1.70; O(l) 1.55 0.98 0.23; O(l) -1.38 -0.44 -0.21"}, "notes_on_the_results": {"doubts": ["CO*, with the layer, moves an atom of the slab by about 1.96 Å, so it doesn't simply lie on the face as that was cut.", "In rev-vdW-DF2 1 of 3 starts of CO* didn't stay as they were. The lowest of those moved an atom of the surface by 2.0 Å, 0.19 eV above the given state."]}, "run_times": ["a search for a fragment's layers with the learned potential PET-MAD (92 atoms): 1,956 s on 16 vCPUs (AMD EPYC).", "anneals by molecular dynamics, and relaxations with a learned potential, and not DFT (87 atoms): 154 s on one shared H100.", "relaxations with a learned potential, and not DFT, 2 runs (87 to 89 atoms): 2 to 3 s each on one shared H100.", "rev-vdW-DF2 relaxation of a slab in our DFT code, 8 runs (87 to 89 atoms): 109 to 383 s each on 16 vCPUs (AMD EPYC, Intel Xeon).", "rev-vdW-DF2 single point on a slab in our DFT code, with a search for lower electronic states, 3 runs (87 to 89 atoms): 32 to 1,639 s each on 16 vCPUs (AMD EPYC, Intel Xeon).", "a search for a fragment's poses with the learned potential PET-MAD (68 atoms): 102 s on 16 vCPUs (AMD EPYC).", "a search for a fragment's poses among spectators with the learned potential PET-MAD (89 atoms): 805 s on 16 vCPUs (Intel Xeon).", "r²SCAN+rVV10 single point on a slab in our DFT code, with a search for lower electronic states, 2 runs (87 to 89 atoms): 230 to 253 s each on 16 vCPUs (AMD EPYC).", "optB88-vdW single point on a slab in our DFT code, with a search for lower electronic states, 2 runs (87 to 89 atoms): 89 to 101 s each on 16 vCPUs (AMD EPYC, Intel Xeon).", "RPBE single point on a slab in our DFT code, with a search for lower electronic states, 2 runs (87 to 89 atoms): 53 to 75 s each on 16 vCPUs (AMD EPYC).", "rev-vdW-DF2 force constants of an adsorbate by finite differences in our DFT code (89 atoms): 587 s on 16 vCPUs (Intel Xeon)."]}